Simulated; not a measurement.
{"formula": "RbCo2Se2", "space_group": "I4/mmm", "property": "band gap", "method": {"name": "HSE06, without phonons or spin–orbit coupling", "program": "dft", "known_error": "In our tests on 44 magnetic insulators of 3d metals, HSE06 missed the measured gap, mostly an edge of absorption, by 0.7 eV on average, and was usually too wide."}, "notes": ["Whether the gap is direct is judged in the zone of the magnetic cell, which is 4 times as large as the crystal's primitive cell and folds its bands.", "HSE06 can open a false gap in a magnetic chalcogenide, pnictide or intermetallic compound of V, Cr, Fe, Co or Ni that is really a metal, or make a real gap far too wide: in one of our tests three times the measured one.", "The remaining notes are on the crystal's structure and ground state.", "r²SCAN's large moments can open a gap in a chalcogenide or pnictide of Fe, Co or Ni that is really a metal, as FeSe is, though a real gap may also be over twice as wide.", "r²SCAN can choose the wrong magnetic order, or give one to a crystal that really has none.", "r²SCAN puts the magnetic metals Cr, Fe and Co too low in energy beside many of their compounds, so this crystal's energy above the hull may be too high."], "caution": "The crystal's structure or ground state is in some doubt; see the notes after the results.", "structure": {"cell": {"a": 3.851, "c": 14.806}, "sites": [["Rb", "2a", 0, 0, 0], ["Co", "4d", 0, 0.5, 0.25], ["Se", "4e", 0, 0, 0.3517]], "relaxed_in": "r²SCAN", "starting_structure": "a calculated one from the Materials Project"}, "values": {"band_gap_eV": 1.3, "gap_type": "direct", "least_direct_gap_eV": 1.3}, "ground_state": {"method": "r²SCAN", "program": "dft", "energy_above_hull_meV_per_atom": 55, "band_gap_eV": 0.29, "magnetic_order": "antiferromagnetic"}, "notes_on_the_results": {"notes": ["HSE06 was started in more than one way, since it can stay in whichever state of an open shell it begins with.", "The run that is given began from a filling of the orbitals that a search in PBEsol+U had found, with a U on the d or f orbitals in its semilocal first stage alone.", "It ends 6.6 meV per atom below the state that HSE06 reaches from r²SCAN's moments alone, on the same structure.", "Its orbitals have less symmetry than the structure, which wasn't relaxed in that state.", "A distortion would probably widen the gap, and an edge may lie at only some of the k-points that the structure makes equivalent.", "The remaining notes are on the crystal's structure and ground state.", "In its magnetic order, a distortion strains the crystal by up to 0.4% and shifts atoms by up to 0.09 Å, which is averaged out in the structure that is given."]}, "run_times": {"this_property": ["HSE06 single point with band energies (20 atoms, 24 k-points, bands at 4 k-points, spin-polarised): 66 s on 32 vCPUs (AMD EPYC).", "PBEsol+U single point (20 atoms, 6 k-points, spin-polarised): 63 s on 4 vCPUs (Intel Xeon).", "PBEsol+U search for the lowest filling of the orbitals (20 atoms, 6 k-points, spin-polarised, light settings): 8.3 min on 4 vCPUs (Intel Xeon).", "PBEsol+U single point (20 atoms, 6 k-points, spin-polarised): 15 s on 16 vCPUs (Intel Xeon).", "HSE06 single point with band energies (20 atoms, 24 k-points, bands at 4 k-points, spin-polarised): 28 min on 32 vCPUs (Intel Xeon).", "Together these used 16 vCPU-hours."]}}